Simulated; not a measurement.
{"material": "amorphous Si₁O₀.₈N₀.₈ on 4H-SiC", "family": "amorphous insulators on GaN and silicon carbide", "design": {"channel": "4H-SiC", "host": "Si", "guest": null, "share": 0.4, "nitrogen": 0.5}, "what": "one periodic stack of amorphous Si₁O₀.₈N₀.₈ and 4H-SiC(0001), with two interfaces", "formula": "C120H24N42O41Si166", "method": "Quenched from the melt with the learned potential PET-MAD, and partly relaxed in r²SCAN with the channel's inner planes held. The barriers use this stack's line-up, HSE06 edges for the channel, and dielectric-dependent PBE0 edges for the vibrating glass. The channel is two mirrored halves, whose backs are capped with hydrogen and face each other across a gap.", "check_against_measurements": {"summary": "Barriers for holes were compared with 18 photoemission values from three groups, mostly of simple oxides on GaN. A change of insulator within one group's values was 0.63 eV off, against 1.03 eV for predicting no change, but among the metal oxides alone it was hardly better than predicting no change. Barriers for electrons failed the same check (1.6 eV off, no better than no change), and oxynitrides, the interface's own dipole and the other properties are unchecked.", "properties": {"barrier for holes": {"bar": "missed, with an error in a change of 0.63 eV, where 0.5 was allowed and predicting no change gives 1.03", "least_change_taken_as_resolved": "0.65 eV"}}, "failed": {"barrier for electrons": "an error in a change of 1.63 eV, against a bar of 0.50 and 1.60 for predicting no change"}}, "known_limit": "Against 12 measured cases on GaN and SiC, ten of this method's conduction edges were within about 0.8 eV, as often high as low. MgO's was about 3 eV too low, and that of an oxide of Al and Ti 1.5 eV too high. So a change in the barrier for electrons between insulators was no better than predicting none.", "caveats": ["By our own rule, a cell is partly crystallised if its cations' strongest Bragg peak is over half a perfect crystal's. Glassy ones have 0.15 to 0.4 of it, and some lie between.", "The hybrid's gaps of these glasses can miss those of real films by about 2 eV either way. Silica's is 9.9 eV against a measured 8.9 (Afanas'ev and Stesmans, 2000), and MgO's barriers on GaN are 2.3 eV for holes and 0.1 for electrons, against a measured 1.2 and 2.8 (Supardan and colleagues, 2019)."], "against_photoemission": "This very pair wasn't compared. In the check's SiO₂ on 4H-SiC, the insulator's conduction edge over the channel's valence edge is 0.13 eV above one group's measured value, and the barrier for holes is 0.88 eV above one group's measured value. Nitrogen moves the valence edge, and this design may miss by another amount.", "quench_ps": 13.8, "partly_crystallised": false, "strongest_bragg_peak_of_the_cations": 0.21, "barriers_ev": {"electrons": 1.763, "holes": 1.527}, "r2scan_gap_at_one_k_point_ev": 2.189, "largest_force_left_ev_angstrom": 0.295, "structure_from_learned_potential": {"lattice_angstrom": [[9.228, 5.328, 0.0], [-9.228, 5.328, 0.0], [0.0, 0.0, 45.642]], "sites_fractional": [["Si", 0.0095, 0.5096, 0.6035], ["Si", 0.1589, 0.8343, 0.6011], ["Si", 0.9893, 0.9988, 0.6013], ["Si", 0.1631, 0.3296, 0.6001], ["Si", 0.3319, 0.6748, 0.5979], ["Si", 0.3346, 0.1706, 0.6013], ["Si", 0.4986, 0.4978, 0.6008], ["Si", 0.6494, 0.8242, 0.6005], ["Si", 0.5018, 0.0016, 0.6006], ["Si", 0.6802, 0.3401, 0.6069], ["Si", 0.8288, 0.6718, 0.6008], ["Si", 0.8325, 0.1647, 0.5999], ["C", 0.1647, 0.6715, 0.5859], ["C", 0.3315, 0.0006, 0.5884], ["C", 0.1631, 0.1645, 0.5869], ["C", 0.3305, 0.5005, 0.5873], ["C", 0.497, 0.8367, 0.5844], ["C", 0.5072, 0.3349, 0.5883], ["C", 0.6586, 0.6636, 0.5856], ["C", 0.8229, 0.9948, 0.586], ["C", 0.6687, 0.1723, 0.5883], ["C", 0.8385, 0.5049, 0.5896], ["C", 0.997, 0.8374, 0.5863], ["C", 0.0003, 0.3373, 0.5875], ["Si", 0.1654, 0.6672, 0.5451], ["Si", 0.3326, 0.9999, 0.5461], ["Si", 0.1657, 0.1659, 0.5456], ["Si", 0.3329, 0.4997, 0.5456], ["Si", 0.5004, 0.8344, 0.5444], ["Si", 0.503, 0.334, 0.5464], ["Si", 0.6653, 0.666, 0.5452], ["Si", 0.8311, 0.9984, 0.5453], ["Si", 0.667, 0.1687, 0.5462], ["Si", 0.8339, 0.5002, 0.5469], ["Si", 0.9995, 0.8343, 0.5455], ["Si", 0.0002, 0.3347, 0.5458], ["C", 0.1667, 0.5, 0.5316], ["C", 0.3333, 0.8333, 0.5316], ["C", 0.1667, 1.0, 0.5316], ["C", 0.3333, 0.3333, 0.5316], ["C", 0.5, 0.6667, 0.5316], ["C", 0.5, 0.1667, 0.5316], ["C", 0.6667, 0.5, 0.5316], ["C", 0.8333, 0.8333, 0.5316], ["C", 0.6667, 1.0, 0.5316], ["C", 0.8333, 0.3333, 0.5316], ["C", 0.0, 0.6667, 0.5316], ["C", 0.0, 0.1667, 0.5316], ["Si", 0.1667, 0.5, 0.4901], ["Si", 0.3333, 0.8333, 0.4901], ["Si", 0.1667, 1.0, 0.4901], ["Si", 0.3333, 0.3333, 0.4901], ["Si", 0.5, 0.6667, 0.4901], ["Si", 0.5, 0.1667, 0.4901], ["Si", 0.6667, 0.5, 0.4901], ["Si", 0.8333, 0.8333, 0.4901], ["Si", 0.6667, 1.0, 0.4901], ["Si", 0.8333, 0.3333, 0.4901], ["Si", 0.0, 0.6667, 0.4901], ["Si", 0.0, 0.1667, 0.4901], ["C", 0.1667, 0.6667, 0.4763], ["C", 0.3333, 0.0, 0.4763], ["C", 0.1667, 0.1667, 0.4763], ["C", 0.3333, 0.5, 0.4763], ["C", 0.5, 0.8333, 0.4763], ["C", 0.5, 0.3333, 0.4763], ["C", 0.6667, 0.6667, 0.4763], ["C", 0.8333, 0.0, 0.4763], ["C", 0.6667, 0.1667, 0.4763], ["C", 0.8333, 0.5, 0.4763], ["C", 0.0, 0.8333, 0.4763], ["C", 0.0, 0.3333, 0.4763], ["Si", 0.1667, 0.6667, 0.4349], ["Si", 0.3333, 0.0, 0.4349], ["Si", 0.1667, 0.1667, 0.4349], ["Si", 0.3333, 0.5, 0.4349], ["Si", 0.5, 0.8333, 0.4349], ["Si", 0.5, 0.3333, 0.4349], ["Si", 0.6667, 0.6667, 0.4349], ["Si", 0.8333, 0.0, 0.4349], ["Si", 0.6667, 0.1667, 0.4349], ["Si", 0.8333, 0.5, 0.4349], ["Si", 0.0, 0.8333, 0.4349], ["Si", 0.0, 0.3333, 0.4349], ["C", 1.0, 0.5, 0.4213], ["C", 0.1667, 0.8333, 0.4213], ["C", 0.0, 0.0, 0.4213], ["C", 0.1667, 0.3333, 0.4213], ["C", 0.3333, 0.6667, 0.4213], ["C", 0.3333, 0.1667, 0.4213], ["C", 0.5, 0.5, 0.4213], ["C", 0.6667, 0.8333, 0.4213], ["C", 0.5, 1.0, 0.4213], ["C", 0.6667, 0.3333, 0.4213], ["C", 0.8333, 0.6667, 0.4213], ["C", 0.8333, 0.1667, 0.4213], ["Si", 1.0, 0.5, 0.3798], ["Si", 0.1667, 0.8333, 0.3798], ["Si", 0.0, 0.0, 0.3798], ["Si", 0.1667, 0.3333, 0.3798], ["Si", 0.3333, 0.6667, 0.3798], ["Si", 0.3333, 0.1667, 0.3798], ["Si", 0.5, 0.5, 0.3798], ["Si", 0.6667, 0.8333, 0.3798], ["Si", 0.5, 1.0, 0.3798], ["Si", 0.6667, 0.3333, 0.3798], ["Si", 0.8333, 0.6667, 0.3798], ["Si", 0.8333, 0.1667, 0.3798], ["C", 0.1667, 0.6667, 0.3659], ["C", 0.3333, 0.0, 0.3659], ["C", 0.1667, 0.1667, 0.3659], ["C", 0.3333, 0.5, 0.3659], ["C", 0.5, 0.8333, 0.3659], ["C", 0.5, 0.3333, 0.3659], ["C", 0.6667, 0.6667, 0.3659], ["C", 0.8333, 0.0, 0.3659], ["C", 0.6667, 0.1667, 0.3659], ["C", 0.8333, 0.5, 0.3659], ["C", 0.0, 0.8333, 0.3659], ["C", 0.0, 0.3333, 0.3659], ["H", 0.1667, 0.6667, 0.3425], ["H", 0.3333, 0.0, 0.3425], ["H", 0.1667, 0.1667, 0.3425], ["H", 0.3333, 0.5, 0.3425], ["H", 0.5, 0.8333, 0.3425], ["H", 0.5, 0.3333, 0.3425], ["H", 0.6667, 0.6667, 0.3425], ["H", 0.8333, 0.0, 0.3425], ["H", 0.6667, 0.1667, 0.3425], ["H", 0.8333, 0.5, 0.3425], ["H", 0.0, 0.8333, 0.3425], ["H", 0.0, 0.3333, 0.3425], ["Si", 0.001, 0.501, 0.0026], ["Si", 0.1776, 0.8408, 0.9972], ["Si", 0.9951, 0.0027, 0.9978], ["Si", 0.1767, 0.3411, 0.9993], ["Si", 0.3359, 0.6687, 0.9999], ["Si", 0.3329, 0.1643, 0.0009], ["Si", 0.5087, 0.5089, 0.9988], ["Si", 0.6637, 0.8401, 0.0014], ["Si", 0.506, 0.0047, 0.002], ["Si", 0.6686, 0.3339, 0.0], ["Si", 0.8322, 0.6685, 0.9987], ["Si", 0.8395, 0.1713, 0.0024], ["C", 0.1688, 0.6707, 0.0129], ["C", 0.3368, 0.0021, 0.0152], ["C", 0.1654, 0.1679, 0.0123], ["C", 0.3407, 0.505, 0.0139], ["C", 0.4974, 0.8342, 0.0153], ["C", 0.502, 0.3368, 0.0124], ["C", 0.6702, 0.673, 0.0138], ["C", 0.8348, 0.0024, 0.0151], ["C", 0.6721, 0.1716, 0.0153], ["C", 0.8332, 0.5033, 0.0143], ["C", 0.0042, 0.8373, 0.0103], ["C", 0.0081, 0.3373, 0.015], ["Si", 0.1675, 0.6683, 0.0548], ["Si", 0.3333, 0.9997, 0.0555], ["Si", 0.1656, 0.1665, 0.0545], ["Si", 0.3349, 0.5011, 0.0551], ["Si", 0.4992, 0.833, 0.0557], ["Si", 0.5006, 0.3341, 0.0546], ["Si", 0.6671, 0.6675, 0.055], ["Si", 0.8338, 0.0003, 0.0556], ["Si", 0.6675, 0.1677, 0.0558], ["Si", 0.8328, 0.5007, 0.0553], ["Si", 0.0011, 0.8343, 0.0537], ["Si", 0.0019, 0.3338, 0.0557], ["C", 0.1667, 0.5, 0.0688], ["C", 0.3333, 0.8333, 0.0688], ["C", 0.1667, 1.0, 0.0688], ["C", 0.3333, 0.3333, 0.0688], ["C", 0.5, 0.6667, 0.0688], ["C", 0.5, 0.1667, 0.0688], ["C", 0.6667, 0.5, 0.0688], ["C", 0.8333, 0.8333, 0.0688], ["C", 0.6667, 1.0, 0.0688], ["C", 0.8333, 0.3333, 0.0688], ["C", 0.0, 0.6667, 0.0688], ["C", 0.0, 0.1667, 0.0688], ["Si", 0.1667, 0.5, 0.1103], ["Si", 0.3333, 0.8333, 0.1103], ["Si", 0.1667, 1.0, 0.1103], ["Si", 0.3333, 0.3333, 0.1103], ["Si", 0.5, 0.6667, 0.1103], ["Si", 0.5, 0.1667, 0.1103], ["Si", 0.6667, 0.5, 0.1103], ["Si", 0.8333, 0.8333, 0.1103], ["Si", 0.6667, 1.0, 0.1103], ["Si", 0.8333, 0.3333, 0.1103], ["Si", 0.0, 0.6667, 0.1103], ["Si", 0.0, 0.1667, 0.1103], ["C", 0.1667, 0.6667, 0.1241], ["C", 0.3333, 0.0, 0.1241], ["C", 0.1667, 0.1667, 0.1241], ["C", 0.3333, 0.5, 0.1241], ["C", 0.5, 0.8333, 0.1241], ["C", 0.5, 0.3333, 0.1241], ["C", 0.6667, 0.6667, 0.1241], ["C", 0.8333, 0.0, 0.1241], ["C", 0.6667, 0.1667, 0.1241], ["C", 0.8333, 0.5, 0.1241], ["C", 0.0, 0.8333, 0.1241], ["C", 0.0, 0.3333, 0.1241], ["Si", 0.1667, 0.6667, 0.1655], ["Si", 0.3333, 0.0, 0.1655], ["Si", 0.1667, 0.1667, 0.1655], ["Si", 0.3333, 0.5, 0.1655], ["Si", 0.5, 0.8333, 0.1655], ["Si", 0.5, 0.3333, 0.1655], ["Si", 0.6667, 0.6667, 0.1655], ["Si", 0.8333, 0.0, 0.1655], ["Si", 0.6667, 0.1667, 0.1655], ["Si", 0.8333, 0.5, 0.1655], ["Si", 0.0, 0.8333, 0.1655], ["Si", 0.0, 0.3333, 0.1655], ["C", 1.0, 0.5, 0.1792], ["C", 0.1667, 0.8333, 0.1792], ["C", 0.0, 0.0, 0.1792], ["C", 0.1667, 0.3333, 0.1792], ["C", 0.3333, 0.6667, 0.1792], ["C", 0.3333, 0.1667, 0.1792], ["C", 0.5, 0.5, 0.1792], ["C", 0.6667, 0.8333, 0.1792], ["C", 0.5, 1.0, 0.1792], ["C", 0.6667, 0.3333, 0.1792], ["C", 0.8333, 0.6667, 0.1792], ["C", 0.8333, 0.1667, 0.1792], ["Si", 1.0, 0.5, 0.2207], ["Si", 0.1667, 0.8333, 0.2207], ["Si", 0.0, 0.0, 0.2207], ["Si", 0.1667, 0.3333, 0.2207], ["Si", 0.3333, 0.6667, 0.2207], ["Si", 0.3333, 0.1667, 0.2207], ["Si", 0.5, 0.5, 0.2207], ["Si", 0.6667, 0.8333, 0.2207], ["Si", 0.5, 1.0, 0.2207], ["Si", 0.6667, 0.3333, 0.2207], ["Si", 0.8333, 0.6667, 0.2207], ["Si", 0.8333, 0.1667, 0.2207], ["C", 0.1667, 0.6667, 0.2345], ["C", 0.3333, 0.0, 0.2345], ["C", 0.1667, 0.1667, 0.2345], ["C", 0.3333, 0.5, 0.2345], ["C", 0.5, 0.8333, 0.2345], ["C", 0.5, 0.3333, 0.2345], ["C", 0.6667, 0.6667, 0.2345], ["C", 0.8333, 0.0, 0.2345], ["C", 0.6667, 0.1667, 0.2345], ["C", 0.8333, 0.5, 0.2345], ["C", 0.0, 0.8333, 0.2345], ["C", 0.0, 0.3333, 0.2345], ["H", 0.1667, 0.6667, 0.2579], ["H", 0.3333, 0.0, 0.2579], ["H", 0.1667, 0.1667, 0.2579], ["H", 0.3333, 0.5, 0.2579], ["H", 0.5, 0.8333, 0.2579], ["H", 0.5, 0.3333, 0.2579], ["H", 0.6667, 0.6667, 0.2579], ["H", 0.8333, 0.0, 0.2579], ["H", 0.6667, 0.1667, 0.2579], ["H", 0.8333, 0.5, 0.2579], ["H", 0.0, 0.8333, 0.2579], ["H", 0.0, 0.3333, 0.2579], ["Si", 0.9366, 0.2208, 0.7777], ["N", 0.061, 0.7434, 0.7481], ["O", 0.1739, 0.0256, 0.7247], ["Si", 0.7609, 0.5107, 0.8791], ["O", 0.1782, 0.2595, 0.7352], ["O", 0.4953, 0.2497, 0.775], ["N", 0.2703, 0.7075, 0.8685], ["O", 0.5185, 0.0017, 0.6354], ["O", 0.0229, 0.1959, 0.8499], ["Si", 0.8177, 0.3884, 0.736], ["O", 0.8643, 0.3668, 0.918], ["O", 0.8193, 0.7481, 0.7314], ["Si", 0.0697, 0.8759, 0.8074], ["Si", 0.8844, 0.6912, 0.7565], ["Si", 0.3314, 0.1627, 0.7909], ["Si", 0.5977, 0.312, 0.9301], ["O", 0.6365, 0.7723, 0.7816], ["N", 0.8065, 0.689, 0.6359], ["O", 0.8124, 0.9474, 0.8219], ["Si", 0.6789, 0.6095, 0.9382], ["Si", 0.1907, 0.5083, 0.7989], ["Si", 0.1802, 0.165, 0.7079], ["Si", 0.1227, 0.6215, 0.7468], ["O", 0.7218, 0.7433, 0.9166], ["N", 0.2175, 0.9059, 0.8747], ["N", 0.9538, 0.5853, 0.8788], ["Si", 0.7975, 0.832, 0.6484], ["O", 0.149, 0.6108, 0.7815], ["O", 0.3443, 0.7093, 0.6325], ["O", 0.8065, 0.6552, 0.9631], ["N", 0.9068, 0.8024, 0.7874], ["N", 0.6363, 0.3548, 0.8576], ["N", 0.0543, 0.5393, 0.6417], ["Si", 0.3113, 0.3581, 0.8865], ["N", 0.4428, 0.4723, 0.7603], ["O", 0.4785, 0.4824, 0.6367], ["N", 0.1526, 0.312, 0.639], ["Si", 0.562, 0.9245, 0.9408], ["O", 0.7564, 0.6172, 0.8533], ["Si", 0.3253, 0.7951, 0.7076], ["O", 0.799, 0.4411, 0.8106], ["N", 0.4009, 0.8673, 0.9189], ["O", 0.1339, 0.8213, 0.6368], ["N", 0.5095, 0.0131, 0.965], ["O", 0.1284, 0.6092, 0.9228], ["N", 0.7542, 0.4976, 0.7545], ["O", 0.7011, 0.0948, 0.6804], ["Si", 0.8075, 0.8931, 0.7885], ["N", 0.7554, 0.35, 0.701], ["Si", 0.694, 0.4874, 0.8285], ["Si", 0.801, 0.2663, 0.6724], ["N", 0.3142, 0.5237, 0.6705], ["Si", 0.5108, 0.6038, 0.7882], ["N", 0.3355, 0.2727, 0.6884], ["O", 0.2135, 0.3662, 0.9637], ["N", 0.466, 0.1593, 0.9199], ["N", 0.3345, 0.6567, 0.9616], ["O", 0.0591, 0.3941, 0.8847], ["Si", 0.7481, 0.4691, 0.6757], ["N", 0.8496, 0.1808, 0.9644], ["O", 0.185, 0.7461, 0.687], ["N", 0.7189, 0.3492, 0.6464], ["Si", 0.2005, 0.9214, 0.7463], ["Si", 0.8479, 0.332, 0.9526], ["N", 0.2531, 0.1873, 0.8842], ["O", 0.8887, 0.0505, 0.7707], ["Si", 0.3765, 0.6242, 0.8754], ["N", 0.3012, 0.4516, 0.8572], ["O", 0.3367, 0.9089, 0.7342], ["O", 0.3679, 0.595, 0.803], ["Si", 0.3721, 0.8888, 0.8813], ["Si", 0.8002, 0.6976, 0.6971], ["Si", 0.2577, 0.7387, 0.9407], ["Si", 0.539, 0.1777, 0.8454], ["O", 0.3709, 0.1447, 0.8322], ["N", 0.5158, 0.5273, 0.9601], ["N", 0.3501, 0.4977, 0.9101], ["N", 0.2195, 0.8559, 0.9596], ["O", 0.269, 0.6541, 0.7297], ["N", 0.7155, 0.9925, 0.9177], ["Si", 0.0081, 0.4933, 0.901], ["Si", 0.2244, 0.0592, 0.8598], ["O", 0.5028, 0.0392, 0.8662], ["N", 0.8075, 0.2679, 0.7634], ["N", 0.9111, 0.6371, 0.6815], ["N", 0.1282, 0.344, 0.7819], ["N", 0.9797, 0.3083, 0.6777], ["Si", 0.5325, 0.9998, 0.671], ["Si", 0.5791, 0.4283, 0.769], ["O", 0.8788, 0.2318, 0.8107], ["N", 0.6238, 0.8009, 0.6388], ["N", 0.6756, 0.4796, 0.9135], ["N", 0.5956, 0.5139, 0.8033], ["Si", 0.7644, 0.2803, 0.7996], ["N", 0.4308, 0.0615, 0.6852], ["Si", 0.4485, 0.7044, 0.6582], ["O", 0.3267, 0.1377, 0.9661], ["Si", 0.8183, 0.0158, 0.9496], ["O", 0.6534, 0.538, 0.6907], ["N", 0.335, 0.1978, 0.6375], ["O", 0.0785, 0.7474, 0.8261], ["Si", 0.2646, 0.325, 0.7651], ["N", 0.6906, 0.3336, 0.9624], ["O", 0.8505, 0.1708, 0.6355], ["Si", 0.1163, 0.7269, 0.86], ["Si", 0.3805, 0.1617, 0.6694], ["Si", 0.6998, 0.8538, 0.8936], ["N", 0.662, 0.8731, 0.9651], ["O", 0.9824, 0.4749, 0.9676], ["Si", 0.9382, 0.0203, 0.8463], ["O", 0.6135, 0.1645, 0.8157], ["N", 0.9493, 0.9963, 0.6381], ["O", 0.9592, 0.004, 0.962], ["O", 0.043, 0.1112, 0.6871], ["Si", 0.3763, 0.0347, 0.9469], ["Si", 0.9881, 0.1609, 0.6569], ["Si", 0.3325, 0.3713, 0.6566], ["O", 0.856, 0.9405, 0.8763], ["Si", 0.1131, 0.3686, 0.8533], ["O", 0.7945, 0.8332, 0.6839], ["Si", 0.3509, 0.5093, 0.9473], ["Si", 0.0661, 0.6896, 0.661], ["N", 0.0785, 0.9927, 0.8356], ["Si", 0.1283, 0.4458, 0.66], ["N", 0.4682, 0.8267, 0.6856], ["O", 0.993, 0.4783, 0.7333], ["O", 0.1022, 0.4752, 0.8296], ["N", 0.5414, 0.7647, 0.8768], ["N", 0.2192, 0.9811, 0.7834]]}, "structure_after_r2scan": {"lattice_angstrom": [[9.228, 5.328, 0.0], [-9.228, 5.328, 0.0], [0.0, 0.0, 45.642]], "sites_fractional": [["Si", 0.0097, 0.5037, 0.602], ["Si", 0.1625, 0.8325, 0.5994], ["Si", 0.989, 0.9955, 0.6006], ["Si", 0.1625, 0.3256, 0.5994], ["Si", 0.3319, 0.6715, 0.5972], ["Si", 0.3338, 0.1672, 0.6005], ["Si", 0.4969, 0.493, 0.6008], ["Si", 0.6502, 0.8232, 0.6], ["Si", 0.5009, 0.9982, 0.6001], ["Si", 0.6753, 0.3329, 0.6054], ["Si", 0.8327, 0.6659, 0.6016], ["Si", 0.831, 0.1617, 0.5996], ["C", 0.1647, 0.6679, 0.5852], ["C", 0.3325, 0.9987, 0.5877], ["C", 0.1624, 0.1608, 0.5865], ["C", 0.3307, 0.4978, 0.5872], ["C", 0.4974, 0.8339, 0.5842], ["C", 0.5058, 0.3321, 0.5877], ["C", 0.6638, 0.6618, 0.5873], ["C", 0.8238, 0.9934, 0.5859], ["C", 0.6675, 0.1679, 0.5877], ["C", 0.8376, 0.5003, 0.5897], ["C", 0.9961, 0.8326, 0.5867], ["C", 0.9993, 0.3325, 0.5871], ["Si", 0.1658, 0.6667, 0.5446], ["Si", 0.3332, 0.9998, 0.5456], ["Si", 0.1654, 0.165, 0.5453], ["Si", 0.3328, 0.4992, 0.5453], ["Si", 0.5005, 0.8342, 0.5441], ["Si", 0.5025, 0.3333, 0.546], ["Si", 0.6666, 0.6656, 0.5455], ["Si", 0.8309, 0.9984, 0.545], ["Si", 0.6667, 0.1676, 0.5458], ["Si", 0.8339, 0.4999, 0.5464], ["Si", 0.9989, 0.8334, 0.5453], ["Si", 1.0, 0.3338, 0.5454], ["C", 0.1667, 0.5, 0.5316], ["C", 0.3333, 0.8333, 0.5316], ["C", 0.1667, 1.0, 0.5316], ["C", 0.3333, 0.3333, 0.5316], ["C", 0.5, 0.6667, 0.5316], ["C", 0.5, 0.1667, 0.5316], ["C", 0.6667, 0.5, 0.5316], ["C", 0.8333, 0.8333, 0.5316], ["C", 0.6667, 1.0, 0.5316], ["C", 0.8333, 0.3333, 0.5316], ["C", 0.0, 0.6667, 0.5316], ["C", 0.0, 0.1667, 0.5316], ["Si", 0.1667, 0.5, 0.4901], ["Si", 0.3333, 0.8333, 0.4901], ["Si", 0.1667, 1.0, 0.4901], ["Si", 0.3333, 0.3333, 0.4901], ["Si", 0.5, 0.6667, 0.4901], ["Si", 0.5, 0.1667, 0.4901], ["Si", 0.6667, 0.5, 0.4901], ["Si", 0.8333, 0.8333, 0.4901], ["Si", 0.6667, 1.0, 0.4901], ["Si", 0.8333, 0.3333, 0.4901], ["Si", 0.0, 0.6667, 0.4901], ["Si", 0.0, 0.1667, 0.4901], ["C", 0.1667, 0.6667, 0.4763], ["C", 0.3333, 0.0, 0.4763], ["C", 0.1667, 0.1667, 0.4763], ["C", 0.3333, 0.5, 0.4763], ["C", 0.5, 0.8333, 0.4763], ["C", 0.5, 0.3333, 0.4763], ["C", 0.6667, 0.6667, 0.4763], ["C", 0.8333, 0.0, 0.4763], ["C", 0.6667, 0.1667, 0.4763], ["C", 0.8333, 0.5, 0.4763], ["C", 0.0, 0.8333, 0.4763], ["C", 0.0, 0.3333, 0.4763], ["Si", 0.1667, 0.6667, 0.4349], ["Si", 0.3333, 0.0, 0.4349], ["Si", 0.1667, 0.1667, 0.4349], ["Si", 0.3333, 0.5, 0.4349], ["Si", 0.5, 0.8333, 0.4349], ["Si", 0.5, 0.3333, 0.4349], ["Si", 0.6667, 0.6667, 0.4349], ["Si", 0.8333, 0.0, 0.4349], ["Si", 0.6667, 0.1667, 0.4349], ["Si", 0.8333, 0.5, 0.4349], ["Si", 0.0, 0.8333, 0.4349], ["Si", 0.0, 0.3333, 0.4349], ["C", 1.0, 0.5, 0.4213], ["C", 0.1667, 0.8333, 0.4213], ["C", 0.0, 0.0, 0.4213], ["C", 0.1667, 0.3333, 0.4213], ["C", 0.3333, 0.6667, 0.4213], ["C", 0.3333, 0.1667, 0.4213], ["C", 0.5, 0.5, 0.4213], ["C", 0.6667, 0.8333, 0.4213], ["C", 0.5, 1.0, 0.4213], ["C", 0.6667, 0.3333, 0.4213], ["C", 0.8333, 0.6667, 0.4213], ["C", 0.8333, 0.1667, 0.4213], ["Si", 1.0, 0.5, 0.3798], ["Si", 0.1667, 0.8333, 0.3798], ["Si", 0.0, 0.0, 0.3798], ["Si", 0.1667, 0.3333, 0.3798], ["Si", 0.3333, 0.6667, 0.3798], ["Si", 0.3333, 0.1667, 0.3798], ["Si", 0.5, 0.5, 0.3798], ["Si", 0.6667, 0.8333, 0.3798], ["Si", 0.5, 1.0, 0.3798], ["Si", 0.6667, 0.3333, 0.3798], ["Si", 0.8333, 0.6667, 0.3798], ["Si", 0.8333, 0.1667, 0.3798], ["C", 0.1667, 0.6667, 0.3659], ["C", 0.3333, 0.0, 0.3659], ["C", 0.1667, 0.1667, 0.3659], ["C", 0.3333, 0.5, 0.3659], ["C", 0.5, 0.8333, 0.3659], ["C", 0.5, 0.3333, 0.3659], ["C", 0.6667, 0.6667, 0.3659], ["C", 0.8333, 0.0, 0.3659], ["C", 0.6667, 0.1667, 0.3659], ["C", 0.8333, 0.5, 0.3659], ["C", 0.0, 0.8333, 0.3659], ["C", 0.0, 0.3333, 0.3659], ["H", 0.1667, 0.6667, 0.3425], ["H", 0.3333, 0.0, 0.3425], ["H", 0.1667, 0.1667, 0.3425], ["H", 0.3333, 0.5, 0.3425], ["H", 0.5, 0.8333, 0.3425], ["H", 0.5, 0.3333, 0.3425], ["H", 0.6667, 0.6667, 0.3425], ["H", 0.8333, 0.0, 0.3425], ["H", 0.6667, 0.1667, 0.3425], ["H", 0.8333, 0.5, 0.3425], ["H", 0.0, 0.8333, 0.3425], ["H", 0.0, 0.3333, 0.3425], ["Si", 0.9986, 0.4978, 0.0022], ["Si", 0.1748, 0.8369, 0.9968], ["Si", 0.9934, 0.9998, 0.9976], ["Si", 0.1745, 0.3372, 0.9993], ["Si", 0.3339, 0.6647, 0.9999], ["Si", 0.3302, 0.1606, 0.0006], ["Si", 0.5065, 0.5041, 0.9988], ["Si", 0.6618, 0.8366, 0.0013], ["Si", 0.5041, 0.002, 0.0018], ["Si", 0.6665, 0.3305, 0.0], ["Si", 0.8301, 0.6657, 0.9982], ["Si", 0.838, 0.1687, 0.0023], ["C", 0.1668, 0.6673, 0.0126], ["C", 0.3346, 0.999, 0.0148], ["C", 0.1638, 0.165, 0.0122], ["C", 0.3389, 0.5015, 0.0138], ["C", 0.4957, 0.8313, 0.015], ["C", 0.4996, 0.3328, 0.0123], ["C", 0.6686, 0.6699, 0.0134], ["C", 0.8333, 0.9997, 0.0148], ["C", 0.6706, 0.1687, 0.0151], ["C", 0.8317, 0.5011, 0.0138], ["C", 0.002, 0.8344, 0.0098], ["C", 0.0067, 0.3351, 0.0147], ["Si", 0.1671, 0.6676, 0.0546], ["Si", 0.333, 0.999, 0.0553], ["Si", 0.1652, 0.1659, 0.0544], ["Si", 0.3347, 0.5005, 0.055], ["Si", 0.4987, 0.8325, 0.0556], ["Si", 0.5001, 0.3334, 0.0546], ["Si", 0.6668, 0.667, 0.0549], ["Si", 0.8336, 0.9999, 0.0555], ["Si", 0.6672, 0.1671, 0.0557], ["Si", 0.8325, 0.5004, 0.0551], ["Si", 0.0006, 0.8336, 0.0536], ["Si", 0.0018, 0.3334, 0.0555], ["C", 0.1667, 0.5, 0.0688], ["C", 0.3333, 0.8333, 0.0688], ["C", 0.1667, 1.0, 0.0688], ["C", 0.3333, 0.3333, 0.0688], ["C", 0.5, 0.6667, 0.0688], ["C", 0.5, 0.1667, 0.0688], ["C", 0.6667, 0.5, 0.0688], ["C", 0.8333, 0.8333, 0.0688], ["C", 0.6667, 1.0, 0.0688], ["C", 0.8333, 0.3333, 0.0688], ["C", 0.0, 0.6667, 0.0688], ["C", 0.0, 0.1667, 0.0688], ["Si", 0.1667, 0.5, 0.1103], ["Si", 0.3333, 0.8333, 0.1103], ["Si", 0.1667, 1.0, 0.1103], ["Si", 0.3333, 0.3333, 0.1103], ["Si", 0.5, 0.6667, 0.1103], ["Si", 0.5, 0.1667, 0.1103], ["Si", 0.6667, 0.5, 0.1103], ["Si", 0.8333, 0.8333, 0.1103], ["Si", 0.6667, 1.0, 0.1103], ["Si", 0.8333, 0.3333, 0.1103], ["Si", 0.0, 0.6667, 0.1103], ["Si", 0.0, 0.1667, 0.1103], ["C", 0.1667, 0.6667, 0.1241], ["C", 0.3333, 0.0, 0.1241], ["C", 0.1667, 0.1667, 0.1241], ["C", 0.3333, 0.5, 0.1241], ["C", 0.5, 0.8333, 0.1241], ["C", 0.5, 0.3333, 0.1241], ["C", 0.6667, 0.6667, 0.1241], ["C", 0.8333, 0.0, 0.1241], ["C", 0.6667, 0.1667, 0.1241], ["C", 0.8333, 0.5, 0.1241], ["C", 0.0, 0.8333, 0.1241], ["C", 0.0, 0.3333, 0.1241], ["Si", 0.1667, 0.6667, 0.1655], ["Si", 0.3333, 0.0, 0.1655], ["Si", 0.1667, 0.1667, 0.1655], ["Si", 0.3333, 0.5, 0.1655], ["Si", 0.5, 0.8333, 0.1655], ["Si", 0.5, 0.3333, 0.1655], ["Si", 0.6667, 0.6667, 0.1655], ["Si", 0.8333, 0.0, 0.1655], ["Si", 0.6667, 0.1667, 0.1655], ["Si", 0.8333, 0.5, 0.1655], ["Si", 0.0, 0.8333, 0.1655], ["Si", 0.0, 0.3333, 0.1655], ["C", 1.0, 0.5, 0.1792], ["C", 0.1667, 0.8333, 0.1792], ["C", 0.0, 0.0, 0.1792], ["C", 0.1667, 0.3333, 0.1792], ["C", 0.3333, 0.6667, 0.1792], ["C", 0.3333, 0.1667, 0.1792], ["C", 0.5, 0.5, 0.1792], ["C", 0.6667, 0.8333, 0.1792], ["C", 0.5, 1.0, 0.1792], ["C", 0.6667, 0.3333, 0.1792], ["C", 0.8333, 0.6667, 0.1792], ["C", 0.8333, 0.1667, 0.1792], ["Si", 1.0, 0.5, 0.2207], ["Si", 0.1667, 0.8333, 0.2207], ["Si", 0.0, 0.0, 0.2207], ["Si", 0.1667, 0.3333, 0.2207], ["Si", 0.3333, 0.6667, 0.2207], ["Si", 0.3333, 0.1667, 0.2207], ["Si", 0.5, 0.5, 0.2207], ["Si", 0.6667, 0.8333, 0.2207], ["Si", 0.5, 1.0, 0.2207], ["Si", 0.6667, 0.3333, 0.2207], ["Si", 0.8333, 0.6667, 0.2207], ["Si", 0.8333, 0.1667, 0.2207], ["C", 0.1667, 0.6667, 0.2345], ["C", 0.3333, 0.0, 0.2345], ["C", 0.1667, 0.1667, 0.2345], ["C", 0.3333, 0.5, 0.2345], ["C", 0.5, 0.8333, 0.2345], ["C", 0.5, 0.3333, 0.2345], ["C", 0.6667, 0.6667, 0.2345], ["C", 0.8333, 0.0, 0.2345], ["C", 0.6667, 0.1667, 0.2345], ["C", 0.8333, 0.5, 0.2345], ["C", 0.0, 0.8333, 0.2345], ["C", 0.0, 0.3333, 0.2345], ["H", 0.1667, 0.6667, 0.2579], ["H", 0.3333, 0.0, 0.2579], ["H", 0.1667, 0.1667, 0.2579], ["H", 0.3333, 0.5, 0.2579], ["H", 0.5, 0.8333, 0.2579], ["H", 0.5, 0.3333, 0.2579], ["H", 0.6667, 0.6667, 0.2579], ["H", 0.8333, 0.0, 0.2579], ["H", 0.6667, 0.1667, 0.2579], ["H", 0.8333, 0.5, 0.2579], ["H", 0.0, 0.8333, 0.2579], ["H", 0.0, 0.3333, 0.2579], ["Si", 0.9292, 0.1983, 0.7775], ["N", 0.0562, 0.723, 0.7478], ["O", 0.1601, 0.9984, 0.7224], ["Si", 0.7591, 0.4955, 0.8793], ["O", 0.174, 0.2316, 0.7372], ["O", 0.4901, 0.2268, 0.7743], ["N", 0.2613, 0.6813, 0.8676], ["O", 0.5166, 0.9976, 0.6351], ["O", 0.0162, 0.1775, 0.8496], ["Si", 0.8162, 0.374, 0.7363], ["O", 0.8609, 0.3563, 0.9177], ["O", 0.8258, 0.7312, 0.7299], ["Si", 0.0642, 0.8561, 0.8082], ["Si", 0.8804, 0.6699, 0.7572], ["Si", 0.3314, 0.143, 0.7929], ["Si", 0.5885, 0.3026, 0.9305], ["O", 0.6316, 0.7489, 0.7808], ["N", 0.8182, 0.6835, 0.6402], ["O", 0.8092, 0.9288, 0.8216], ["Si", 0.6726, 0.5994, 0.9381], ["Si", 0.1851, 0.4857, 0.7997], ["Si", 0.1718, 0.1459, 0.7084], ["Si", 0.1199, 0.603, 0.7474], ["O", 0.6998, 0.7244, 0.9149], ["N", 0.226, 0.8883, 0.8729], ["N", 0.9511, 0.5701, 0.8783], ["Si", 0.7933, 0.8335, 0.6494], ["O", 0.1507, 0.5918, 0.7813], ["O", 0.3426, 0.7061, 0.6317], ["O", 0.8035, 0.6525, 0.9622], ["N", 0.9028, 0.784, 0.7868], ["N", 0.637, 0.3374, 0.8572], ["N", 0.0538, 0.5308, 0.6402], ["Si", 0.3073, 0.3398, 0.8873], ["N", 0.4357, 0.447, 0.7607], ["O", 0.4778, 0.4734, 0.6367], ["N", 0.1497, 0.3039, 0.6383], ["Si", 0.5579, 0.9185, 0.9411], ["O", 0.7525, 0.5993, 0.8528], ["Si", 0.3127, 0.7803, 0.7072], ["O", 0.7954, 0.4224, 0.8094], ["N", 0.399, 0.855, 0.9189], ["O", 0.1402, 0.8195, 0.6352], ["N", 0.5057, 0.0085, 0.9645], ["O", 0.1289, 0.5997, 0.9221], ["N", 0.7477, 0.4794, 0.7535], ["O", 0.6928, 0.0884, 0.6802], ["Si", 0.8014, 0.8723, 0.7886], ["N", 0.7685, 0.3551, 0.699], ["Si", 0.6924, 0.4677, 0.8286], ["Si", 0.8002, 0.2568, 0.6709], ["N", 0.3118, 0.5164, 0.6689], ["Si", 0.5055, 0.5803, 0.7886], ["N", 0.323, 0.2601, 0.6879], ["O", 0.2097, 0.3584, 0.9634], ["N", 0.4589, 0.1504, 0.9192], ["N", 0.3306, 0.6482, 0.9615], ["O", 0.0551, 0.3784, 0.8851], ["Si", 0.7353, 0.451, 0.6737], ["N", 0.8463, 0.1762, 0.9641], ["O", 0.1623, 0.7245, 0.6871], ["N", 0.7109, 0.3376, 0.6447], ["Si", 0.1911, 0.9041, 0.7465], ["Si", 0.8431, 0.3263, 0.9525], ["N", 0.2459, 0.1693, 0.8835], ["O", 0.8797, 0.0277, 0.7698], ["Si", 0.3655, 0.6025, 0.8767], ["N", 0.2977, 0.4319, 0.8575], ["O", 0.328, 0.8952, 0.733], ["O", 0.3626, 0.5703, 0.8032], ["Si", 0.3859, 0.8603, 0.8801], ["Si", 0.7841, 0.6871, 0.6968], ["Si", 0.2548, 0.7309, 0.9406], ["Si", 0.5385, 0.1593, 0.8458], ["O", 0.3694, 0.1278, 0.8314], ["N", 0.5115, 0.5183, 0.9597], ["N", 0.3471, 0.4853, 0.9099], ["N", 0.216, 0.849, 0.9589], ["O", 0.2622, 0.6388, 0.7281], ["N", 0.7123, 0.9859, 0.9175], ["Si", 0.006, 0.4811, 0.9011], ["Si", 0.22, 0.0368, 0.8608], ["O", 0.5056, 0.0207, 0.8653], ["N", 0.8012, 0.2484, 0.7626], ["N", 0.886, 0.6446, 0.6661], ["N", 0.1194, 0.3223, 0.7818], ["N", 0.9778, 0.3, 0.6766], ["Si", 0.5237, 0.9933, 0.6708], ["Si", 0.5732, 0.4051, 0.7696], ["O", 0.8694, 0.2077, 0.8101], ["N", 0.6219, 0.7916, 0.6382], ["N", 0.6704, 0.4692, 0.913], ["N", 0.5935, 0.4931, 0.8031], ["Si", 0.7581, 0.2597, 0.7993], ["N", 0.4212, 0.053, 0.6848], ["Si", 0.442, 0.6965, 0.6577], ["O", 0.3206, 0.1315, 0.9656], ["Si", 0.8152, 0.0117, 0.9498], ["O", 0.6483, 0.5253, 0.6898], ["N", 0.3319, 0.192, 0.6368], ["O", 0.0742, 0.7266, 0.8256], ["Si", 0.2578, 0.2998, 0.7675], ["N", 0.6855, 0.3266, 0.962], ["O", 0.846, 0.1629, 0.6355], ["Si", 0.1157, 0.7111, 0.8601], ["Si", 0.3674, 0.1497, 0.669], ["Si", 0.689, 0.8461, 0.8941], ["N", 0.659, 0.868, 0.9647], ["O", 0.9774, 0.47, 0.967], ["Si", 0.933, 0.0022, 0.8467], ["O", 0.6065, 0.1463, 0.8149], ["N", 0.9466, 0.9883, 0.638], ["O", 0.9561, 0.9997, 0.9616], ["O", 0.0363, 0.1009, 0.687], ["Si", 0.3705, 0.0281, 0.9469], ["Si", 0.9877, 0.155, 0.6569], ["Si", 0.328, 0.361, 0.6561], ["O", 0.8425, 0.9209, 0.8758], ["Si", 0.1092, 0.3499, 0.8541], ["O", 0.78, 0.8242, 0.6846], ["Si", 0.3472, 0.5017, 0.9477], ["Si", 0.0708, 0.6837, 0.6574], ["N", 0.0729, 0.9727, 0.8362], ["Si", 0.1261, 0.4372, 0.6595], ["N", 0.4546, 0.8178, 0.6842], ["O", 0.9908, 0.461, 0.7331], ["O", 0.0946, 0.4519, 0.8297], ["N", 0.5217, 0.7668, 0.8776], ["N", 0.2116, 0.9641, 0.7831]]}, "definitions": "The barrier for holes is the channel's valence edge less the insulator's, and that for electrons is the insulator's conduction edge less the channel's. By our own rule, the glass's valence edge passes over one filled level for every 20 anions, which in oxides usually puts it 0.2 to 0.7 eV under the highest, and with nitrogen can put it further. Its conduction edge passes over up to as many empty levels that are spread over fewer than ten atoms.", "run_times": ["r²SCAN and HSE06 on the channel's crystal (8 atoms): 8 s on 16 vCPUs (Intel Xeon).", "melt, quench and vibrations of the glass with PET-MAD, 6 runs (125 atoms): 1,807 to 3,124 s each on 4 vCPUs (AMD EPYC).", "r²SCAN relaxation of the glass in the DFT code, 5 runs (125 atoms): 89 to 434 s each on 16 vCPUs (AMD EPYC).", "levels of the glass in the DFT code, once with HSE06 and twice with dielectric-dependent PBE0, 5 runs (125 atoms): 281 to 481 s each on 16 vCPUs (AMD EPYC, Intel Xeon).", "r²SCAN relaxation of the glass in the DFT code, with no result: 279 s on 16 vCPUs (AMD EPYC).", "melt and quench of the insulator on the channel with PET-MAD, 10 runs (297 atoms): 744 to 2,793 s each on 16 vCPUs (AMD EPYC, Intel Xeon).", "r²SCAN relaxation of the stack in the DFT code, 10 runs (393 atoms): 163 to 406 s each on 16 vCPUs (AMD EPYC, Intel Xeon)."]}